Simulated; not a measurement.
{"step": "HCl* → Cl* + H*", "face": "Mo(111)", "about": "Part of a network of reactions for the thermal atomic layer deposition of Mo on itself. The slab was cut from the crystal at rev-vdW-DF2's lattice (a = 3.149 Å), and is 9.7 Å thick, with its lowest 50% of atoms held. In rev-vdW-DF2 its surface energy is 8% above that of the lowest face that was tried, (110). In rev-vdW-DF2's tests of this slab with Cl, CO and an adatom, a finer k-mesh than the energies' moved an energy of adsorption by up to 0.03 eV (1.5%), a wider cell (where the site was the same) by 0.010 eV (0.6%), and more held layers by 0.06 eV (3.7%), where the percentages are of those energies' mean size.", "method": "Plane-wave PAW DFT in our DFT code. rev-vdW-DF2 made the structures and vibrations, from starts that learned potentials proposed, and r²SCAN+rVV10, optB88-vdW and RPBE are single points on those structures. optB88-vdW is close kin to rev-vdW-DF2, so their agreement shows little, and RPBE has no dispersion, so it binds large fragments too weakly. A star marks what is adsorbed. Each fragment is alone in its cell on a clean face, where a film that grows is crowded and rough. Energies are electronic, with no zero-point energy unless they say so. The slab is Mo84, with its lowest 42 atoms held, in a cell of 1.20 nm² by 27.5 Å, with a dipole correction. Its k-mesh is 2×2 shifted for structures and 3×3 shifted for energies, which are extrapolated from a Gaussian smearing of 0.2 eV. Each energy had a search for lower electronic states. rev-vdW-DF2's also tested for a magnet, and the other methods have spin only where it found one. Reactants and products are each at their lowest found, and apart, from runs that aren't among those timed here.", "search": "The learned potential PET-MAD began 18 scans and 40 guesses with the bonds half made, and refined the lowest, which it also tried at 24 other places. Another learned potential climbed from 32 copies of the lowest tops.", "known_errors": ["Against 9 binding energies of H, O and small molecules on Ru, Rh and Ir, derived from measurements, the mean absolute error was 0.33 eV (29% of the mean size) in rev-vdW-DF2, 0.49 (43%) in r²SCAN+rVV10, 0.33 (29%) in optB88-vdW and 0.29 (25%) in RPBE. In rev-vdW-DF2, all of them were too strong. RPBE's error is mostly that of NH₃ and two alkanes, which it binds too weakly or not at all. In rev-vdW-DF2, 7 differences between them of over 0.2 eV (0.61 on average) were 25% off, and 100% had the right sign. So rev-vdW-DF2 missed our pass mark (0.2 eV and 25%, with differences under 50% off and 85% right in sign). Trends between faces are barely tested. No measured case had a halogen, a precursor or a large ligand, or was on Mo or a compound.", "A random 162 steps were searched again on PET-MAD alone, about three times as hard and from another seed. In rev-vdW-DF2 its top was over 0.1 eV lower (about 14% of a typical barrier) in 24, and that much higher in 11. Only 10 of the lower ones were converged saddles that lead to the products, and those were at most 0.5 eV lower.", "As a test of the program alone, VASP made r²SCAN+rVV10 single points on the same structures for 1099 steps of smaller fragments without spin. Its barriers differed from our DFT code's by a mean 0.004 eV (0.6% of their mean size), and by at most 0.03."], "outcome": "Its barrier is unknown, which doesn't show that the step is slow. DFT converged no saddle on the lowest proposed path, and gave no sound estimate of its top.", "notes": ["HCl* has no energy, as it relaxed to Cl* + H*."], "run_times": ["a search for a fragment's poses with the learned potential PET-MAD (86 atoms): 130 s on 16 vCPUs (AMD EPYC).", "a search for a step's saddles with the learned potential PET-MAD (86 atoms): 1,400 s on 16 vCPUs (AMD EPYC).", "rev-vdW-DF2 search for a saddle and its ends in our DFT code, with the learned potential PET-MAD choosing the steps, 3 runs (86 atoms): 1,111 to 3,852 s each on 16 vCPUs (AMD EPYC, Intel Xeon).", "rev-vdW-DF2 relaxation of a slab in our DFT code (84 atoms): 71 s on 16 vCPUs (Intel Xeon).", "rev-vdW-DF2 single point on a slab in our DFT code, with a search for lower electronic states, 2 runs (84 atoms): 55 to 929 s each on 16 vCPUs (AMD EPYC, Intel Xeon).", "r²SCAN+rVV10 single point on a slab in our DFT code, with a search for lower electronic states (84 atoms): 183 s on 16 vCPUs (AMD EPYC).", "optB88-vdW single point on a slab in our DFT code, with a search for lower electronic states (84 atoms): 81 s on 16 vCPUs (Intel Xeon).", "RPBE single point on a slab in our DFT code, with a search for lower electronic states (84 atoms): 168 s on 16 vCPUs (Intel Xeon).", "searches for saddles and their ends with a learned potential, and not DFT (86 atoms): 12 s on one shared H100.", "rev-vdW-DF2 relaxation of a held top in our DFT code, with the learned potential PET-MAD choosing the steps, 2 runs (86 atoms): 118 to 251 s each on 16 vCPUs (AMD EPYC, Intel Xeon)."]}